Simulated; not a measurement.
{"series": "Single impacts of Ar on α-quartz SiO₂(0001) with 9.7 geminal silanols per nm², along the normal, aimed at point 1 of an evenly scattered sequence", "what_changes": "the impact's energy", "about": "These values are gathered from the members' own records, and the series may have further members that aren't given here. A pair of members is compared in the methods that have both. The methods disagree on it if two put it in opposite orders, each by more than any stated margin, and it's otherwise too close to tell if one is within that margin. Signs are counted likewise. A percentage is null where the mean size is within the margin. Agreement between methods doesn't show that they're right.", "quantities": [{"quantity": "the projectile's greatest depth beneath the host's highest atom, in Å", "methods_and_checks": ["Each value is from one trajectory of a neutral atom into a slab at rest, by Born–Oppenheimer dynamics in VASP in the functional that is named. It hasn't been checked against measurements."], "members": [{"member": "25 eV", "note": "Its own record lists a doubt.", "r²SCAN": 1.0}, {"member": "50 eV", "note": "Its own record lists a doubt.", "r²SCAN": 2.19}]}, {"quantity": "the greatest kinetic energy of any of the slab's atoms, in eV", "methods_and_checks": ["Each value is from one trajectory of a neutral atom into a slab at rest, by Born–Oppenheimer dynamics in VASP in the functional that is named. It hasn't been checked against measurements."], "members": [{"member": "25 eV", "note": "Its own record lists a doubt.", "r²SCAN": 7.1}, {"member": "50 eV", "note": "Its own record lists a doubt.", "r²SCAN": 16.29}]}, {"quantity": "the potential energy at the step with the greatest force on the projectile, in eV", "methods_and_checks": ["Single points in VASP on structures from one r²SCAN trajectory for each member, counted from the slab at rest and the projectile far away. All the methods share those structures, and what an impact leaves is partly chance, so their agreement doesn't make a jump between members a trend. No such energy has been checked against a measurement."], "members": [{"member": "25 eV", "note": "Its own record lists a doubt.", "r²SCAN": 10.15, "r²SCAN+rVV10": 9.96, "PBEsol": 9.62, "RPBE": 10.9}, {"member": "50 eV", "note": "Its own record lists a doubt.", "r²SCAN": 17.17, "r²SCAN+rVV10": 16.97, "PBEsol": 16.36, "RPBE": 17.88}], "agreement": {"margin": 0.2, "all methods": {"on_each_member's_sign": {"agree": 2, "disagree": 0}, "on_each_pair's_order": {"agree": 1, "disagree": 0}}, "r²SCAN+rVV10 against r²SCAN": {"on_each_member's_sign": {"agree": 2, "disagree": 0}, "on_each_pair's_order": {"agree": 1, "disagree": 0}, "mean_difference": -0.195, "mean_absolute_difference_as_percent_of_the_mean_size": 1.4, "mean_absolute_difference_in_changes_between_members_as_percent_of_their_mean_size": 0.1}, "PBEsol against r²SCAN": {"on_each_member's_sign": {"agree": 2, "disagree": 0}, "on_each_pair's_order": {"agree": 1, "disagree": 0}, "mean_difference": -0.67, "mean_absolute_difference_as_percent_of_the_mean_size": 4.9, "mean_absolute_difference_in_changes_between_members_as_percent_of_their_mean_size": 4.0}, "RPBE against r²SCAN": {"on_each_member's_sign": {"agree": 2, "disagree": 0}, "on_each_pair's_order": {"agree": 1, "disagree": 0}, "mean_difference": 0.73, "mean_absolute_difference_as_percent_of_the_mean_size": 5.3, "mean_absolute_difference_in_changes_between_members_as_percent_of_their_mean_size": 0.6}}}]}